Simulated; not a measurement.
{"formula": "Sc2ZrInN", "space_group": "P4/mmm", "property": "orbital make-up of the electronic states", "method": {"name": "r²SCAN, with Löwdin's projections of the states", "program": "our DFT code", "known_error": "In our tests on 61 crystals, our DFT code and VASP agreed within 0.05 eV on a centre and 1 point on a share nine times in ten, but another choice of orbitals often changes a share by 10 to 60% of itself, and typically moves a centre by 0.1 eV, or by 0.3 for an early metal's d and 0.7 for a metal's p."}, "notes": ["Our DFT code projects the states on free atoms' orbitals, made orthogonal by Löwdin's method, and our own script averages over energy, so counts and shares are approximate.", "A shell's centre is the mean energy of the middle 80% of its filled states, over all its element's atoms, and its marks are the means around their 10% and 90% points. Its count includes its share of the bonds, so a formally empty shell has one too.", "What a shell has below the lowest energy that is counted, as in the 2s bands of N, O and F, is left out, so its count can be short.", "Energies are from the Fermi level, and states are counted down to −12 eV, or −17 for In 5s. A shell may have gaps between its marks, so its centre is a mean and needn't be a level. Weight in a distant band can pull a mark far out, and the centre too.", "Densities of states are of both spins, and are converged to about 5%, except beside narrow peaks and in dips. Those at the Fermi level are averaged over about 0.1 eV, so beside a steep edge they take in its tail.", "The rest of the states lies in shells that aren't named, such as most elements' outer s, or in no orbital, as between the atoms. Most metals' empty p shells aren't projected on, so their neighbours' counts and shares take in part of that weight.", "The d shell of Sc is wide enough to take in part of the neighbours' states, so its weight in the filled states and at the Fermi level can be too high.", "These states are calculated without spin–orbit coupling, which would split In 5p."], "structure": {"cell": {"a": 4.453, "c": 4.499}, "sites": [["Sc", "2e", 0, 0.5, 0.5], ["Zr", "1a", 0, 0, 0], ["In", "1c", 0.5, 0.5, 0], ["N", "1b", 0, 0, 0.5]], "relaxed_in": "r²SCAN", "starting_structure": "a calculated one from the Alexandria database"}, "values": {"filled_shells": {"Sc 3d": {"electrons_per_atom": 1.8, "centre_eV": -2.33, "lower_mark_eV": -5.6, "upper_mark_eV": -0.3}, "Zr 4d": {"electrons_per_atom": 2.9, "centre_eV": -2.41, "lower_mark_eV": -5.7, "upper_mark_eV": -0.3}, "In 5s": {"electrons_per_atom": 1.2, "centre_eV": -6.56, "lower_mark_eV": -7.4, "upper_mark_eV": -4.7}, "In 5p": {"electrons_per_atom": 2.7, "centre_eV": -2.38, "lower_mark_eV": -4.3, "upper_mark_eV": -1.7}, "N 2p": {"electrons_per_atom": 4.2, "centre_eV": -4.79, "lower_mark_eV": -5.9, "upper_mark_eV": -3.6}}, "states_at_the_fermi_level_per_eV_per_atom": 0.49, "mean_states_per_eV_per_atom_in_ranges_from_the_fermi_level": {"−1.5 to 0 eV": 0.31, "−0.3 to 0 eV": 0.46, "0 to 0.3 eV": 0.57, "0 to 1.5 eV": 0.94}, "shares_at_the_fermi_level_percent": {"Sc 3d": 55, "Zr 4d": 37, "N 2p": 2, "In 5p": 1, "the rest": 5}, "states_at_the_fermi_level_per_eV_per_atom_of_its_element": {"Sc 3d": 0.68, "Zr 4d": 0.91, "In 5s": 0.001, "In 5p": 0.025, "N 2p": 0.043}}, "ground_state": {"method": "r²SCAN", "program": "our DFT code", "energy_above_hull_meV_per_atom": 32, "magnetic_order": "none"}, "notes_on_the_results": {"notes": ["Within 1.5 eV of the Fermi level the density of states, per eV and atom and averaged over about 0.1 eV, is highest (2.02) at +0.95 eV. It stays above half of that from +0.73 to +1.18 eV. Within 1.5 eV of the Fermi level it is lowest (0.12) at −1.15 eV."]}, "run_times": {"this_property": ["Our DFT code, r²SCAN single point with density of states (5 atoms, 8×8×8 k-mesh, 15×15×15 k-mesh for the density of states): 20 s on 4 vCPUs (AMD EPYC)."]}}